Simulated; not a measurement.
{"subject": "Segregation of B to the coincidence interface of Ir(111) with Si-terminated 3C-SiC(111)", "series": ["Guests at the coincidence interface of Ir(111) with Si-terminated 3C-SiC(111), in which the guest changes", "B at the interfaces of Ir (fcc), in which the other material or the faces that meet changes"], "method": "Plane-wave PAW r²SCAN, at a cutoff of 570 eV, with no spin–orbit coupling, zero-point energy or entropy. The periodic cell has 144 sites and one guest for every 0.77 nm² of the interface, 9.4 Å from its images. Its size is fixed, and its second interface, whose atoms are held, is 13.2 Å away across the Ir. The learned potential PET-MAD proposed forms at the interface from 49 starts. r²SCAN relaxed 6 of those forms, mostly the likeliest to be lowest. The perfect crystal, in a cell of 108 sites, was searched likewise. The starts had the guest both on sites and in holes, and an atom that it replaces goes to the perfect crystal. A guest beside a vacancy wasn't tried, and a large one may lie lower there. Nor was it tried on the sites of the SiC or inside that, where it may lie lower. Relaxations ran to 0.015 eV/Å, looser than the program's default, on 6 k-points with a Gaussian smearing of 0.25 eV. Each energy is a single point on 31 k-points, at a smearing of 0.15 eV, with a search for lower electronic states, extrapolated to no smearing. In those the program solves a few k-points and interpolates to the rest, which isn't its default, and the search's trials take a coarser mesh. The other cells' meshes are about as dense. The other methods are such single points on r²SCAN's lowest structures, scaled to their own volume of Ir: PBEsol (390 eV, lengths × 0.9959) and RPBE (390 eV, lengths × 1.011). Neighbours are an element's atoms up to 1.25 times as far as its nearest. A segregation energy is a form's energy less that of the guest's lowest form in the perfect crystal, so a negative one means that the interface binds it. Whether the guest would dissolve or precipitate isn't tested.", "known_errors": "In our tests on 6 cases at interfaces, twice the area moved the lowest segregation energy by 0.04 eV on average (8% of the mean size, and at most 0.11 eV), and the change in the work of separation by 0.07 eV on average (8% of the mean size, and at most 0.18 eV). Harder searches on other potentials found a form over 0.05 eV lower, in the bulk or at the interface, in none of 20 random cases, and on the faces in 4 of 20. None of those tests had a compound wire or SiO2. ", "lab_check": "Too few measurements could be compared to pass or fail our segregation energies at interfaces. Against the only one, a loosely measured enthalpy at Al's interface with Al₂O₃, r²SCAN bound the guest too weakly, by 57% of the measured size.", "clean_interface": {"method": "r²SCAN", "surface_cells_of_wire_and_partner": [4, 3], "angle_between_their_shortest_lattice_vectors_deg": 30.0, "wire_strain_percent": 0, "partner_principal_strains_percent": [1.9, 1.9], "wire_thickness_A": 13.2, "partner_thickness_A": 10.3, "wire_atoms_in_a_full_layer": 12, "wire_atoms_added_at_the_interface": 0, "wires_outer_layers": [{"atoms": 12, "spacing_from_the_partners_first_layer_A": 2.29}], "pairs_across_the_interface": {"Ir-C": {"shortest_A": 2.82}, "Ir-Si": {"shortest_A": 2.41, "within_3.02_A": {"pairs_per_nm2": 23.4, "mean_A": 2.69}}}, "work_of_separation_J_m2": 4.42, "work_of_parting_one_layer_within_the_wire_J_m2": 4.22, "found_by": "learned potentials' searches over translations and the number of the wire's atoms, with the lowest forms relaxed in r²SCAN. The orientation and termination were chosen, and the interface was kept sharp."}, "in_the_perfect_crystal": [{"form": "interstitial", "r²SCAN": {"nearest_site_of_the_clean_cell_A": 1.92, "guest_to_neighbours_A": {"Ir": [2.05, 2.05, 2.05, 2.05, 2.05, 2.05]}, "guest_Voronoi_volume_A3": 8.6, "largest_move_of_the_host_A": 0.13, "guest_Bader_charge_e": 0.39}}, {"form": "in place of Ir", "r²SCAN": {"site_without_the_guest": {"neighbours": "12 Ir at a mean 2.72 Å", "Voronoi_volume_A3": 14.2}, "guest_off_that_site_A": 1.4, "guest_to_neighbours_A": {"Ir": [2.04, 2.04, 2.04, 2.04, 2.45]}, "guest_Voronoi_volume_A3": 12.5, "largest_move_of_the_host_A": 0.07, "guest_Bader_charge_e": 0.48, "above_the_lowest_eV": 0.61}}], "at_the_interface": [{"form": "interstitial, 0.2 Å from the plane, towards the SiC", "such_places_per_nm2": 3.91, "r²SCAN": {"nearest_site_of_the_clean_cell_A": 1.62, "guest_to_neighbours_A": {"C": [1.58], "Ir": [2.09, 2.09, 2.09], "Si": [2.16, 2.16, 2.16]}, "guest_Voronoi_volume_A3": 8.6, "largest_move_of_the_host_A": 0.18, "guest_Bader_charge_e": 0.71, "segregation_energy_eV": -1.2}}, {"form": "interstitial, 0.3 Å from the plane, towards the SiC", "such_places_per_nm2": 3.91, "r²SCAN": {"nearest_site_of_the_clean_cell_A": 1.59, "guest_to_neighbours_A": {"C": [1.56], "Ir": [2.09, 2.09, 2.09], "Si": [2.15, 2.15, 2.15]}, "guest_Voronoi_volume_A3": 8.6, "largest_move_of_the_host_A": 0.18, "guest_Bader_charge_e": 0.7, "segregation_energy_eV": -1.1}}, {"form": "interstitial, 2.2 Å from the plane", "such_places_per_nm2": 3.91, "r²SCAN": {"nearest_site_of_the_clean_cell_A": 1.87, "guest_to_neighbours_A": {"Ir": [2.05, 2.05, 2.05, 2.09, 2.09, 2.09]}, "guest_Voronoi_volume_A3": 8.9, "largest_move_of_the_host_A": 0.2, "guest_Bader_charge_e": 0.38, "segregation_energy_eV": -0.68}}, {"form": "interstitial, 2.1 Å from the plane", "such_places_per_nm2": 11.72, "r²SCAN": {"nearest_site_of_the_clean_cell_A": 1.79, "guest_to_neighbours_A": {"Ir": [2.03, 2.06, 2.06, 2.07, 2.08, 2.14]}, "guest_Voronoi_volume_A3": 8.9, "largest_move_of_the_host_A": 0.37, "guest_Bader_charge_e": 0.36, "segregation_energy_eV": -0.47}}, {"form": "in place of Ir, 1.8 Å from the plane (the roomiest site)", "such_places_per_nm2": 3.91, "r²SCAN": {"site_without_the_guest": {"neighbours": "9 Ir at a mean 2.71 Å, 1 C at a mean 2.82 Å and 3 Si at a mean 2.97 Å", "Voronoi_volume_A3": 14.8}, "guest_off_that_site_A": 1.2, "guest_to_neighbours_A": {"Ir": [2.03, 2.05, 2.1, 2.12]}, "guest_Voronoi_volume_A3": 13.2, "largest_move_of_the_host_A": 0.07, "guest_Bader_charge_e": 0.4, "segregation_energy_eV": -0.05}}, {"form": "interstitial, 2.2 Å from the plane", "such_places_per_nm2": 3.91, "r²SCAN": {"nearest_site_of_the_clean_cell_A": 1.06, "guest_to_neighbours_A": {"Ir": [1.89, 2.03, 2.03, 2.03]}, "guest_Voronoi_volume_A3": 10.6, "largest_move_of_the_host_A": 0.83, "guest_Bader_charge_e": 0.82, "segregation_energy_eV": 0.22}}], "lowest_form": {"segregation_energy_eV": {"r²SCAN": -1.2, "PBEsol": -1.29, "RPBE": -1.05}, "agreement": "The methods agree on the sign. In r²SCAN, PBEsol and RPBE the interface binds the guest. They span 0.24 eV, or 19% of the largest."}, "cohesion": {"method": "The cell is parted between its two materials by 13 Å of vacuum, with a dipole correction, and relaxed. The change in the work of separation is the guest's energy on the faces less that in its lowest form at the interface (Rice and Wang's measure), so a positive one strengthens it and a negative one embrittles it. This is ideal brittle parting, with no plasticity, and it matters only as far as the guest gathers there. r²SCAN relaxed 3 of the potential's forms on the faces. The two materials stay joined at the cell's second interface.", "lab_check": "This sort missed its lab check, of the sign of a guest's effect on adhesion. With the guest in the lowest form that counted on either face, r²SCAN (in some cases r²SCAN+rVV10) had the right sign in 12 of 13 cases where it lowers a measured adhesion, and in 6 of 11 where it raises one (3 of 11 before we found values on oxides' faces unsound, and stopped counting them). With the guest kept on the wire's face those were 9 of 13 and 9 of 11. Most of the measurements are loose, and a bare face can be far more reactive than a real one.", "doubts": ["Some of these results are doubtful; see the notes after them."], "with_the_guest_on_the_face_of_the_wire": {"form": "added, 1.2 Å beyond the outermost plane of the face of Ir", "r²SCAN": {"guest_to_neighbours_A": {"Ir": [2.01, 2.01, 2.01]}, "largest_move_of_the_host_A": 0.11, "guest_Bader_charge_e": 0.48, "change_in_work_function_eV": -0.01, "segregation_energy_eV": -1.39}, "change_in_work_of_separation_eV_per_guest": {"r²SCAN": -0.19, "PBEsol": -0.04, "RPBE": -0.09}, "at_this_coverage": {"r²SCAN": {"J_m2": -0.04, "percent_of_the_clean_work": -0.9}}, "agreement": "In r²SCAN and RPBE it lowers the work of separation of the interface. In PBEsol the value is within 0.05 eV of zero. They span 0.15 eV, or 79% of the largest."}, "with_the_guest_on_the_face_of_the_other_material": {"form": "added, 1.0 Å beyond the outermost plane of the face of SiC", "r²SCAN": {"guest_to_neighbours_A": {"C": [1.78], "Si": [1.99, 1.99, 1.99]}, "largest_move_of_the_host_A": 0.23, "guest_Bader_charge_e": -1.07, "change_in_work_function_eV": 0.09, "segregation_energy_eV": -1.36}, "change_in_work_of_separation_eV_per_guest": {"r²SCAN": -0.16, "PBEsol": -0.38, "RPBE": -0.3}, "at_this_coverage": {"r²SCAN": {"J_m2": -0.03, "percent_of_the_clean_work": -0.8}}, "agreement": "The methods agree on the sign. In r²SCAN, PBEsol and RPBE it lowers the work of this parting, which isn't the easiest. They span 0.22 eV, or 58% of the largest."}, "notes_on_the_results": {"doubts": ["In r²SCAN, PBEsol and RPBE, on the faces, the cell without the guest is magnetic, and the guest can change its moments.", "The clean Ir parts more easily within itself, so this isn't where the joint would break, and its own atoms may also gain by staying on the other face."]}}, "structure": {"about": "The lowest form at the interface, relaxed in r²SCAN, in Å, from the guest outwards. The interface is normal to z.", "cell": [[8.156, 4.709, 0.0], [-8.156, 4.709, 0.0], [0.0, 0.0, 23.485]], "atoms": "B 0.00 0.00 0.00; C 0.00 0.00 1.58; Ir 1.42 -0.75 -1.33; Ir -0.06 1.61 -1.33; Ir -1.36 -0.86 -1.33; Si -0.90 1.73 0.92; Si -1.05 -1.64 0.92; Si 1.95 -0.09 0.92; Si 0.00 0.00 3.46; C -2.73 1.58 1.47; C 2.73 1.57 1.47; Ir -2.74 1.58 -1.43; C 0.00 -3.15 1.47; Ir 0.01 -3.17 -1.43; Ir 2.74 1.59 -1.43; C 0.01 3.17 1.65; C -2.75 -1.57 1.65; C 2.74 -1.60 1.65; Ir 0.00 0.00 -3.64; Si 1.78 3.21 0.90; Si -3.67 -0.06 0.90; Si 1.89 -3.15 0.90; Ir 1.39 3.88 -1.37; Ir 2.67 -3.14 -1.37; Ir -4.05 -0.74 -1.37; Ir 4.11 -0.83 -1.36; C 0.91 1.57 4.06; C -1.81 0.00 4.06; C 0.90 -1.57 4.06; Ir -2.70 0.00 -3.59; Ir 1.35 2.34 -3.59; Ir 1.35 -2.34 -3.60; Ir -1.35 -2.37 -3.61; Ir -1.37 2.36 -3.61; Ir 2.73 0.01 -3.61; Si 2.72 1.57 3.43; Si -2.72 1.57 3.43; Si 0.00 -3.14 3.43; Si 0.00 3.15 3.50; Si -2.73 -1.57 3.49; Si 2.73 -1.58 3.50; Si 4.51 -1.50 0.91; Si 4.60 1.56 0.91; C -1.81 3.13 4.08; C 3.62 0.00 4.08; C -1.81 -3.14 4.08; C -5.44 0.00 1.63; C 5.44 0.00 1.64; Ir 5.39 1.56 -1.36; Ir -4.08 2.35 -3.61; Ir -4.08 -2.35 -3.61; Ir -1.36 0.78 -5.82; Ir 1.36 0.79 -5.82; Ir 0.01 -1.57 -5.82; Si 0.91 1.57 5.96; Si -1.81 0.00 5.96; Si 0.90 -1.57 5.96; C -4.52 1.57 4.09; C -4.54 -1.58 4.09; Si -5.44 0.00 3.49; Si 5.44 0.00 3.49; Ir -5.44 0.00 -3.61; Ir 5.44 0.00 -3.61; Ir -2.72 -1.57 -5.79; Ir 2.72 -1.57 -5.79; Ir 0.00 3.14 -5.79; C -0.91 1.56 6.58; C 1.81 0.01 6.58; C -0.90 -1.57 6.58; Si -1.81 3.13 5.97; Si 3.62 0.00 5.97; Si -1.81 -3.14 5.97; Ir 6.82 -0.74 -1.36; Ir -4.09 0.79 -5.82; Ir 4.08 0.78 -5.83; Si 7.20 -0.06 0.91; C 1.82 3.14 6.58; C -3.63 0.01 6.58; C 1.81 -3.14 6.58; Si -4.52 1.57 5.97; Si -4.54 -1.58 5.97; Ir -5.43 -1.57 -5.82; Ir 5.44 -1.56 -5.83; C 4.53 1.56 6.58; C 4.54 -1.57 6.58; Ir 0.00 1.57 -8.04; Ir 1.36 -0.78 -8.04; Ir -1.36 -0.78 -8.05; C -7.25 0.01 4.09; Ir -2.72 1.57 -8.01; Ir 2.72 1.57 -8.01; Ir 0.00 -3.14 -8.01; Si -0.90 1.58 8.48; Si 1.82 -0.01 8.48; Si -0.92 -1.57 8.48; Ir -8.15 0.00 -3.61; Ir 6.79 0.79 -5.83; Ir -6.80 0.78 -5.82; Ir -4.08 -0.79 -8.04; Ir 4.08 -0.78 -8.05; C 0.00 0.00 9.08; Si 1.80 3.14 8.48; Si -3.62 -0.01 8.48; Si 1.82 -3.13 8.48; Si -7.25 0.01 5.97; C 0.00 3.14 8.99; C 2.72 -1.57 8.99; C -2.72 -1.57 8.99; C 2.72 1.57 9.11; C -2.72 1.57 9.11; C 0.00 -3.14 9.11; Si 4.52 -1.57 8.48; Si 4.54 1.58 8.48; C 7.24 0.01 6.58; Ir -5.44 1.57 -8.04; Ir 5.44 1.57 -8.04; Ir 0.00 0.00 -10.30; Ir 6.79 -0.78 -8.04; Ir -6.80 -0.78 -8.04; C 5.44 0.00 9.08; C -5.44 0.00 9.08; Ir -1.35 -2.36 -10.23; Ir 2.71 0.01 -10.23; Ir -1.37 2.34 -10.23; Ir 1.37 2.35 -10.23; Ir -2.73 0.01 -10.23; Ir 1.35 -2.36 -10.23; Ir 1.35 0.77 11.04; Ir -1.34 0.79 11.04; Ir -0.01 -1.56 11.04; Si 7.26 -0.01 8.48; Ir -4.07 2.35 -10.24; Ir -0.01 -4.70 -10.24; Ir 4.07 2.35 -10.24; Ir 0.00 3.14 11.08; Ir 2.72 -1.57 11.08; Ir -2.72 -1.57 11.08; Ir 5.44 0.00 -10.30; Ir -5.44 0.00 -10.30; Ir -4.08 0.77 11.04; Ir 4.10 0.79 11.04; Ir 5.42 -1.56 11.04; Ir -5.45 -1.56 11.04; Ir -6.78 0.79 11.04; Ir 6.79 0.77 11.04"}, "run_times": ["relaxations with the learned potential PET-MAD, which propose the guest's sites, 3 runs (108 to 144 atoms): 96 to 200 s each on 16 vCPUs (AMD EPYC, Intel Xeon).", "r²SCAN relaxation, 12 runs (108 to 145 atoms): 135 to 1,075 s each on 8 vCPUs (AMD EPYC, Intel Xeon).", "r²SCAN single point, with a search for lower electronic states, in the DFT code, 5 runs (108 to 145 atoms): 302 to 662 s each on 16 vCPUs (AMD EPYC).", "PBEsol stresses of the perfect crystal, for its lattice, in the DFT code (1 atoms): 5 s on 16 vCPUs (AMD EPYC).", "PBEsol single point, with a search for lower electronic states, in the DFT code, 4 runs (109 to 145 atoms): 162 to 2,775 s each on 16 vCPUs (AMD EPYC, Intel Xeon).", "PBEsol single point, with a search for lower electronic states, in the DFT code, 3 runs (108 to 144 atoms): 19 to 70 s each on one H200.", "RPBE stresses of the perfect crystal, for its lattice, in the DFT code (1 atoms): 5 s on 16 vCPUs (AMD EPYC).", "RPBE single point, with a search for lower electronic states, in the DFT code, 4 runs (109 to 145 atoms): 101 to 1,692 s each on 16 vCPUs (AMD EPYC, Intel Xeon).", "RPBE single point, with a search for lower electronic states, in the DFT code, 3 runs (108 to 144 atoms): 21 to 59 s each on one H200.", "r²SCAN single point, with a search for lower electronic states, in the DFT code, 6 runs (144 to 145 atoms): 44 to 105 s each on one H200.", "r²SCAN relaxation, 5 runs (144 to 145 atoms): 884 to 3,694 s each on 16 vCPUs (AMD EPYC, Intel Xeon).", "r²SCAN single point, with a search for lower electronic states, in the DFT code, 2 runs (145 atoms): 111 to 114 s each on one H100."]}